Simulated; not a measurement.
{"series": "Guests making the same hops into vacancies of amorphous Ru₅₀Ti₅₀, in which only the guest changes", "guest": "Ag", "host": "amorphous Ru₅₀Ti₅₀", "what": "One Ag atom on a site of Ru or Ti, hopping into a vacancy of that site's element beside it. A real glass needn't diffuse by vacancies, which can close up, above all when it's warm.", "method": "Plane-wave PAW DFT in our DFT code, in neutral cells at the host's own lattice, with a Gaussian smearing of 0.1 eV and no vibrational terms. r²SCAN relaxed the atoms to about 0.025 eV/Å, and ran climbing-image elastic bands to 0.06, at the one k-point (¼, ¼, ¼) and without the program's default test that a top has only one unstable direction. Its energies are single points with a search for lower electronic states, on a shifted 2×2×2 mesh, with a smooth cutoff centred on 510 eV, and are extrapolated to no smearing. PBEsol and RPBE have the same structures, scaled to the host's volume in that functional, with no relaxation or search of their own, so a very low barrier can come out negative. They start from r²SCAN's state, or for a foreign guest from V to Ni afresh, with a moment on it.", "search": "The learned potential PET-MAD-S 1.6 tried 24 random vacancies, each with up to three of its nearest like atoms. 20 stayed open at both ends of a hop with a barrier, and each took its easiest such hop. r²SCAN ran 12 of them for the host's own atom, and these are among those that it confirmed. So they aren't a fair sample of all its sites, and probably favour that atom over a guest. A guest starts from that atom's band. The potential also relaxed three bowed paths for it, and r²SCAN ran the lowest that went another way, if that was about as low. Other neighbours' hops, and the vacancy's way back round the guest, weren't tried.", "definitions": "The substitution energy is that of exchanging a host atom for the guest, with both elements as reservoirs. It and the binding count from any lower state to which the host relaxed once its atom was put back (host_settled_by_eV). A vacancy's formation energy is against its own element too. The binding is positive where the guest makes the vacancy cheaper to form. The barrier is the path's top over its start. The activation over the host's own atom is the guest's barrier, less that atom's on the same hop and less the binding. An element's reference is its crystal, relaxed in each functional: face-centred cubic Ag; hexagonal close-packed Ru; hexagonal close-packed Ti. A rate is (kT/h) exp(−barrier/kT), with that prefactor assumed, for a guest that is already at the start. It ignores the hop back, and so is no rate of diffusion. Neighbours lie within 0.45 Å of the sum of the two covalent radii. Charges and volumes are Bader's, and are null where the program warned of unstable basins at or beside the guest, and for Be, whose charges proved erratic. Moments are Hirshfeld's, and in a host that is otherwise no magnet a small one on the cell alone may be an artefact. atoms_near lists those within 3.6 Å of the guest, by their x, y and z from it in Å. band is at the one k-point, and gives each image's distance of the guest from its start in Å, and its energy in eV. Of the other bands, an unfinished one was usually stopped as too high, so its top is no saddle, and one to no well ends under 0.05 eV below its top. band's_warnings are the program's own codes. estimated_change_at_a_relaxed_volume_eV comes from the pressures and the bulk modulus, and isn't included in any value.", "lab_check": "This missed its check. In 14 cases in glasses of metals alone, changes between guests in the main method's mean activation over the host's own atom were set against those in measured activation energies of diffusion (Hahn et al., 1987; Dörner and Mehrer, 1991; Sharma et al., 1994; Faupel et al., 2003). They were off by a mean of 0.28 eV, or 99% of their measured size, and 3 of the 6 over 0.3 eV had the right sign. No barrier, binding, substitution energy or vacancy's energy was checked by itself.", "known_errors": "Sites differ, and one guest's barriers in one host scatter by a median 60% of their mean. A missed path leaves a barrier too high. Twice as many bowed paths from another seed moved 48 barriers by a mean of 0.000 eV (0.0% of their mean size). Going from the one k-point to the mesh moved 1309 barriers of voids and vacancies by a mean of 0.05 eV (5% of their mean size), and a 3×3×3 mesh then moved 16 voids' barriers by a mean of 0.02 eV (1% of their mean size). VASP's r²SCAN, on the same structures, differed from 23 barriers by a mean of 0.005 eV (0.5% of their mean size). The test of a top's order left 13 voids' barriers unchanged, 12 of them in metallic glasses. Three more, in trial cells of nitrides, gave no comparison, as the repeat found a lower start. No larger cell was tried.", "the_host": {"cells": "3 periodic cells with no surface, chosen from four or five for a low energy and no strong Bragg peak, though so small a cell can be partly ordered or demixed. Learned potentials quenched them from the melt (NEP89, under 1 GPa, at about 100 K/ps; PET-MAD-S 1.6 at about 100 and 2000 K/ps). The learned PET-MAD-S 1.6 annealed each briefly and kept whichever of 510 or more local disturbances, swaps of unlike atoms among them, lowered it, and r²SCAN relaxed it to about zero stress. Such a glass can still settle further, and a deposited film can be more porous, less pure or crystalline.", "atoms_in_a_cell": {"Ru": 50, "Ti": 50}, "in_r²SCAN_without_spin": {"density_g_cm3": 8.17, "one_cell's_rough_bulk_modulus_GPa": 200, "states_at_the_Fermi_level_per_eV_and_atom": 0.7, "mean_Bader_charges_e": {"Ru": -1.29, "Ti": 1.29}}}, "over_the_hops": {"on_Ru_sites": {"substitution_energy_eV": {"count": 3, "mean": {"r²SCAN": 1.2, "PBEsol": 1.01, "RPBE": 1.11}, "r²SCAN's_range": [0.89, 1.41], "r²SCAN's_standard_error": 0.16, "methods'_agreement_beyond_0.05_eV": {"on_each_member's_sign": {"agree": 3, "disagree": 0}, "on_each_pair's_order": {"agree": 3, "disagree": 0}}}, "binding_to_the_vacancy_eV": {"count": 3, "mean": {"r²SCAN": 0.05, "PBEsol": 0.06, "RPBE": 0.06}, "r²SCAN's_range": [-0.09, 0.31], "r²SCAN's_standard_error": 0.13, "methods'_agreement_beyond_0.05_eV": {"on_each_member's_sign": {"agree": 1, "disagree": 0, "too_close_to_tell": 2}, "on_each_pair's_order": {"agree": 2, "disagree": 0, "too_close_to_tell": 1}}}, "barrier_eV": {"count": 2, "mean": {"r²SCAN": 0.39, "PBEsol": 0.36, "RPBE": 0.35}, "r²SCAN's_range": [0.15, 0.62], "r²SCAN's_standard_error": 0.24, "methods'_agreement_beyond_0.05_eV": {"on_each_member's_sign": {"agree": 2, "disagree": 0}, "on_each_pair's_order": {"agree": 1, "disagree": 0}}}, "activation_over_the_host's_own_atom_eV": {"count": 2, "mean": {"RPBE": -0.44}, "r²SCAN's_range": [-0.39], "r²SCAN's_standard_error": 0.07, "methods'_agreement_beyond_0.05_eV": {"on_each_member's_sign": {"agree": 2, "disagree": 0}, "on_each_pair's_order": {"agree": 1, "disagree": 0}}}}, "on_Ti_sites": {"substitution_energy_eV": {"count": 1, "mean": {"PBEsol": 1.64, "RPBE": 1.69}, "methods'_agreement_beyond_0.05_eV": {"on_each_member's_sign": {"agree": 1, "disagree": 0}}}, "binding_to_the_vacancy_eV": {"count": 1, "mean": {"r²SCAN": 0.18, "PBEsol": 0.11, "RPBE": 0.13}, "methods'_agreement_beyond_0.05_eV": {"on_each_member's_sign": {"agree": 1, "disagree": 0}}}, "barrier_eV": {"count": 1, "mean": {"r²SCAN": 0.69, "PBEsol": 0.72, "RPBE": 0.56}, "methods'_agreement_beyond_0.05_eV": {"on_each_member's_sign": {"agree": 1, "disagree": 0}}}, "activation_over_the_host's_own_atom_eV": {"count": 1, "mean": {"PBEsol": -0.33, "RPBE": -0.48}, "methods'_agreement_beyond_0.05_eV": {"on_each_member's_sign": {"agree": 1, "disagree": 0}}}}}, "hops": [{"hop": 1, "cell": 1, "between_sites_of": "Ru", "barrier_eV": {"r²SCAN": 0.62, "PBEsol": 0.67, "RPBE": 0.59}, "end_over_start_eV": {"r²SCAN": 0.5, "PBEsol": 0.55}, "substitution_energy_eV": {"r²SCAN": 1.31, "PBEsol": 1.11, "RPBE": 1.18}, "binding_to_the_vacancy_eV": {"r²SCAN": 0.31, "PBEsol": 0.29, "RPBE": 0.27}, "activation_over_the_host's_own_atom_eV": {"r²SCAN": -0.39, "PBEsol": -0.34, "RPBE": -0.35}, "barrier_of_the_host's_own_atom_eV": {"r²SCAN": 0.7, "RPBE": 0.68}, "vacancy's_formation_energy_with_no_guest_eV": {"r²SCAN": 1.43, "PBEsol": 1.34, "RPBE": 1.22}, "log10_of_the_hop's_rate_per_s": {"100 °C": {"r²SCAN": 4.5, "PBEsol": 3.8, "RPBE": 4.9, "spread": 1.1}, "400 °C": {"r²SCAN": 8.5, "PBEsol": 8.1, "RPBE": 8.7, "spread": 0.6}}, "in_r²SCAN": {"with_no_vacancy": {"distance_from_the_site_Å": 0.2, "neighbours": {"Ru": {"count": 4, "shortest_Å": 2.64, "mean_Å": 2.87}, "Ti": {"count": 8, "shortest_Å": 2.6, "mean_Å": 2.86}}, "charge_e": -0.97, "volume_Å³": 20.1, "moment_μB": 0.0}, "at_the_start": {"neighbours": {"Ru": {"count": 2, "shortest_Å": 2.69, "mean_Å": 2.74}, "Ti": {"count": 9, "shortest_Å": 2.68, "mean_Å": 2.93}}, "charge_e": -1.22, "volume_Å³": 23.2, "moment_μB": 0.0, "atoms_near": "Ti -2.32 -1.13 -0.72; Ru 1.58 -2.11 -0.52; Ti 0.58 1.55 2.18; Ru 2.70 0.50 0.53; Ti -1.75 -0.46 2.17; Ti -0.73 1.22 -2.50; Ti 0.71 2.80 -0.30; Ti 2.23 0.02 -1.98; Ti -2.32 1.85 0.61; Ti -0.08 -1.84 -2.42; Ti -0.48 -3.23 0.47"}, "at_the_top": {"neighbours": {"Ru": {"count": 5, "shortest_Å": 2.62, "mean_Å": 2.98}, "Ti": {"count": 6, "shortest_Å": 2.62, "mean_Å": 2.92}}, "charge_e": -0.83, "volume_Å³": 21.7, "moment_μB": 0.0, "atoms_near": "Ru 1.38 -1.45 -1.69; Ti -2.25 0.35 1.30; Ti 0.29 2.28 1.28; Ru 2.48 1.20 -0.49; Ti -2.34 -0.43 -1.57; Ti -0.65 -2.72 -0.60; Ru 1.04 -2.38 1.67; Ru 2.21 0.24 2.16; Ti 2.98 -1.27 0.43; Ti -0.03 -0.62 3.22; Ru -1.81 -1.95 1.94; Ti -2.50 2.47 -0.39"}, "moving_most_across_the_top": "the guest", "at_the_end": {"neighbours": {"Ru": {"count": 5, "shortest_Å": 2.64, "mean_Å": 2.81}, "Ti": {"count": 6, "shortest_Å": 2.62, "mean_Å": 2.82}}, "charge_e": -0.83, "volume_Å³": 20.4, "moment_μB": 0.0}, "jump_Å": 1.74, "neighbours_left_behind": 5, "other_atoms_that_moved_over_1_Å": [], "band": [[0.0, 0.0], [0.2, 0.07], [0.6, 0.29], [0.8], [1.2, 0.65], [1.4, 0.61], [1.7, 0.54]], "moved_with_spin": false, "rise_in_the_cell's_pressure_from_start_to_top_GPa": 0.27, "estimated_change_at_a_relaxed_volume_eV": {"barrier": 0.0}}}, {"hop": 2, "cell": 1, "between_sites_of": "Ru", "no_barrier": "From both sites the guest relaxed to within 1 Å of one place, so it makes no hop between them.", "substitution_energy_eV": {"r²SCAN": 1.41, "PBEsol": 1.2, "RPBE": 1.3}, "binding_to_the_vacancy_eV": {"r²SCAN": -0.09, "PBEsol": -0.07, "RPBE": -0.04}, "barrier_of_the_host's_own_atom_eV": {"r²SCAN": 0.74, "PBEsol": 0.69, "RPBE": 0.67}, "vacancy's_formation_energy_with_no_guest_eV": {"r²SCAN": 1.45, "PBEsol": 1.38, "RPBE": 1.3}, "in_r²SCAN": {"with_no_vacancy": {"distance_from_the_site_Å": 0.1, "neighbours": {"Ru": {"count": 4, "shortest_Å": 2.65, "mean_Å": 2.86}, "Ti": {"count": 7, "shortest_Å": 2.67, "mean_Å": 2.76}}, "charge_e": -0.97, "volume_Å³": 19.8, "moment_μB": 0.0}, "at_the_start": {"neighbours": {"Ru": {"count": 4, "shortest_Å": 2.78, "mean_Å": 3.13}, "Ti": {"count": 8, "shortest_Å": 2.68, "mean_Å": 2.85}}, "charge_e": -1.15, "volume_Å³": 22.9, "moment_μB": 0.0, "atoms_near": "Ti 2.63 0.40 0.31; Ti -2.31 -0.74 1.18; Ti -1.26 2.26 0.81; Ti 0.84 1.67 -2.01; Ti 0.55 -2.49 -1.12; Ru -0.57 -0.56 -2.67; Ti 0.79 -1.80 1.97; Ti -2.49 0.24 -1.60; Ru -2.03 -2.26 -0.80; Ru 2.17 -0.77 -2.30; Ru 1.89 2.74 0.20; Ti -0.61 0.74 3.32"}}}, {"hop": 3, "cell": 2, "between_sites_of": "Ru", "barrier_eV": {"r²SCAN": 0.15, "PBEsol": 0.06, "RPBE": 0.1}, "end_over_start_eV": {"r²SCAN": -0.18, "PBEsol": -0.22, "RPBE": -0.2}, "substitution_energy_eV": {"r²SCAN": 0.89, "PBEsol": 0.72, "RPBE": 0.85}, "binding_to_the_vacancy_eV": {"r²SCAN": -0.06, "PBEsol": -0.05, "RPBE": -0.04}, "activation_over_the_host's_own_atom_eV": {"PBEsol": -0.55}, "vacancy's_formation_energy_with_no_guest_eV": {"PBEsol": 1.84, "RPBE": 1.68}, "log10_of_the_hop's_rate_per_s": {"100 °C": {"r²SCAN": 10.9, "PBEsol": 12.1, "RPBE": 11.5, "spread": 1.2}, "400 °C": {"r²SCAN": 12.0, "PBEsol": 12.7, "RPBE": 12.4, "spread": 0.7}}, "in_r²SCAN": {"with_no_vacancy": {"distance_from_the_site_Å": 0.2, "neighbours": {"Ru": {"count": 8, "shortest_Å": 2.66, "mean_Å": 2.84}, "Ti": {"count": 5, "shortest_Å": 2.65, "mean_Å": 2.86}}, "charge_e": -0.56, "volume_Å³": 17.1, "moment_μB": 0.0}, "at_the_start": {"neighbours": {"Ru": {"count": 7, "shortest_Å": 2.63, "mean_Å": 2.85}, "Ti": {"count": 4, "shortest_Å": 2.66, "mean_Å": 2.7}}, "charge_e": -0.59, "volume_Å³": 18.1, "moment_μB": 0.0, "cell's_moment_μB": 0.9, "atoms_near": "Ru -2.50 -0.75 0.26; Ti 0.96 0.30 2.46; Ti 1.82 -1.96 -0.16; Ti 0.72 2.58 0.19; Ru 0.46 1.49 -2.23; Ti -1.63 -0.07 -2.23; Ru -0.57 -2.72 0.06; Ru 2.69 0.77 0.05; Ru -1.47 1.17 2.22; Ru 0.59 -1.54 -2.50; Ru -1.28 -1.48 2.45; Ti 2.55 -0.06 -2.40"}, "at_the_top": {"neighbours": {"Ru": {"count": 6, "shortest_Å": 2.66, "mean_Å": 2.9}, "Ti": {"count": 6, "shortest_Å": 2.56, "mean_Å": 2.95}}, "charge_e": -0.62, "volume_Å³": 19.4, "moment_μB": 0.0, "cell's_moment_μB": 0.4, "atoms_near": "Ti 1.46 2.09 -0.13; Ru -2.03 -1.71 0.18; Ti -0.87 -1.00 -2.34; Ti 1.49 -0.41 2.25; Ru -1.58 0.17 2.24; Ru 1.09 0.70 -2.44; Ru -0.24 -2.12 1.93; Ru 3.09 0.06 -0.15; Ti 2.10 -2.31 -0.26; Ti -3.21 0.27 -0.39; Ru 0.45 2.38 2.22; Ti -1.85 2.53 1.12; Ru -0.06 -3.36 -0.39"}, "moving_most_across_the_top": "the guest", "at_the_end": {"neighbours": {"Ru": {"count": 6, "shortest_Å": 2.77, "mean_Å": 2.91}, "Ti": {"count": 7, "shortest_Å": 2.58, "mean_Å": 2.91}}, "charge_e": -0.75, "volume_Å³": 19.7, "moment_μB": 0.0}, "jump_Å": 2.33, "neighbours_left_behind": 5, "other_atoms_that_moved_over_1_Å": [], "band": [[0.0, 0.0], [0.1, 0.09], [0.2, 0.04], [0.3, 0.05], [0.6, 0.08], [1.0, 0.13], [1.6, 0.04], [2.1, -0.06], [2.3, -0.13], [2.3, -0.21]], "moved_with_spin": false, "rise_in_the_cell's_pressure_from_start_to_top_GPa": -0.33, "estimated_change_at_a_relaxed_volume_eV": {"barrier": 0.0}}}, {"hop": 4, "cell": 3, "between_sites_of": "Ti", "barrier_eV": {"r²SCAN": 0.69, "PBEsol": 0.72, "RPBE": 0.56}, "end_over_start_eV": {"r²SCAN": 0.19, "PBEsol": 0.16, "RPBE": 0.15}, "substitution_energy_eV": {"PBEsol": 1.64, "RPBE": 1.69}, "binding_to_the_vacancy_eV": {"r²SCAN": 0.18, "PBEsol": 0.11, "RPBE": 0.13}, "activation_over_the_host's_own_atom_eV": {"r²SCAN": -0.5, "PBEsol": -0.33, "RPBE": -0.48}, "vacancy's_formation_energy_with_no_guest_eV": {"r²SCAN": 2.28, "PBEsol": 2.26, "RPBE": 2.06}, "log10_of_the_hop's_rate_per_s": {"100 °C": {"r²SCAN": 3.5, "PBEsol": 3.1, "RPBE": 5.3, "spread": 2.2}, "400 °C": {"r²SCAN": 8.0, "PBEsol": 7.7, "RPBE": 9.0, "spread": 1.3}}, "in_r²SCAN": {"with_no_vacancy": {"distance_from_the_site_Å": 0.2, "neighbours": {"Ru": {"count": 7, "shortest_Å": 2.64, "mean_Å": 2.77}, "Ti": {"count": 5, "shortest_Å": 2.53, "mean_Å": 2.91}}, "charge_e": -0.55, "volume_Å³": 17.3, "moment_μB": 0.0}, "at_the_start": {"neighbours": {"Ru": {"count": 7, "shortest_Å": 2.62, "mean_Å": 2.78}, "Ti": {"count": 4, "shortest_Å": 2.55, "mean_Å": 2.87}}, "charge_e": -0.57, "volume_Å³": 18.3, "moment_μB": 0.0}, "at_the_top": {"neighbours": {"Ru": {"count": 7, "shortest_Å": 2.61, "mean_Å": 2.93}, "Ti": {"count": 4, "shortest_Å": 2.66, "mean_Å": 2.9}}, "charge_e": -0.39, "volume_Å³": 18.9, "moment_μB": 0.0, "atoms_near": "Ru -2.14 -1.45 0.38; Ru 2.23 1.31 -0.41; Ti 1.55 -0.58 2.08; Ru -0.42 1.42 -2.33; Ti -2.57 0.69 -0.89; Ru 2.58 -1.22 -0.94; Ti -1.07 -2.03 -1.98; Ru -0.84 1.16 2.74; Ti 1.17 -2.85 0.47; Ru -0.59 -1.65 2.64; Ru 1.38 2.33 1.82; Ru 0.54 3.45 -0.57"}, "moving_most_across_the_top": "the guest", "at_the_end": {"neighbours": {"Ru": {"count": 7, "shortest_Å": 2.63, "mean_Å": 2.7}, "Ti": {"count": 4, "shortest_Å": 2.61, "mean_Å": 2.79}}, "charge_e": -0.54, "volume_Å³": 16.9, "moment_μB": 0.0}, "jump_Å": 2.77, "neighbours_left_behind": 6, "other_atoms_that_moved_over_1_Å": [], "band": [[0.0, 0.0], [0.1, 0.05], [0.5, 0.34], [0.9, 0.6], [1.4, 0.7], [1.8, 0.65], [2.3, 0.41], [2.6, 0.25], [2.7, 0.2], [2.8, 0.19]], "moved_with_spin": false, "rise_in_the_cell's_pressure_from_start_to_top_GPa": 0.34, "estimated_change_at_a_relaxed_volume_eV": {"barrier": 0.02}}}], "run_times": ["r²SCAN relaxations and elastic bands in our DFT code, for a hop into a vacancy, 4 runs (99 atoms): 27 to 46 s each on one H200.", "searches for lower electronic states, and single points in r²SCAN, PBEsol and RPBE, in our DFT code, 6 runs (99 to 100 atoms): 41 to 124 s each on one H200.", "a search for paths on the learned potential PET-MAD-S 1.6, 4 runs (99 atoms): 50 to 541 s each on 4 vCPUs (Intel Xeon).", "r²SCAN relaxations and elastic bands in our DFT code, for a hop into a vacancy, 4 runs (99 atoms): 16 to 48 s each on one H100.", "searches for lower electronic states, and single points in r²SCAN, PBEsol and RPBE, in our DFT code, 9 runs (99 to 100 atoms): 37 to 160 s each on one H100.", "r²SCAN relaxations in our DFT code, of a guest on the host's site, 4 runs (100 atoms): 164 to 393 s each on 8 vCPUs (AMD EPYC, Intel Xeon).", "r²SCAN relaxation of an element's crystal in our DFT code, 3 runs (1 to 2 atoms): 8 to 12 s each on 8 vCPUs (AMD EPYC).", "PBEsol relaxation of an element's crystal in our DFT code, 3 runs (1 to 2 atoms): 6 to 9 s each on 8 vCPUs (AMD EPYC).", "RPBE relaxation of an element's crystal in our DFT code, 3 runs (1 to 2 atoms): 7 to 8 s each on 8 vCPUs (AMD EPYC)."]}